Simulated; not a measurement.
{"formula": "K2CuP4O12", "space_group": "Cc", "property": "electric field gradients and quadrupole couplings", "method": {"name": "r²SCAN+U (U = 3 eV on Cu)", "program": "dft", "known_error": "In our tests on 74 crystals, none a known magnet or with a U, 83 quadrupole couplings lay typically 10% from the measured ones, but small ones can be far off, and in four salts with nearly degenerate d orbitals Fe's Mössbauer splittings were mostly 1.6 to 3 times too large."}, "notes": ["The gradients are for atoms at rest. Vzz is the tensor's principal value of largest size. A coupling is the size of eQVzz/h, for the isotope's tabulated quadrupole moment Q (Stone, IAEA, INDC(NDS)-0833, 2021). A site's number counts its element's sites in the structure's order.", "The gradients are those of the magnetic state, whose order, uneven filling of the orbitals or slight distortion can give a site a gradient or an asymmetry that the structure's symmetry forbids. Where it makes a site's atoms differ, the largest is given. An NQR line leaves out the hyperfine field of that order, which would split it.", "The remaining notes are on the crystal's structure and ground state.", "In our tests on ten oxides and oxychlorides of divalent Cu, the gap in r²SCAN with a U missed measured ones by 0.4 eV on average, and was from 1.0 too narrow to 0.4 too wide.", "r²SCAN+U can choose the wrong magnetic order, or give one to a crystal that really has none."], "caution": "The crystal's structure or ground state is in some doubt; see the notes after the results.", "structure": {"cell": {"a": 10.93, "b": 12.225, "c": 7.907, "beta": 100.58}, "sites": [["K", "4a", 0, 0.1283, 0], ["K", "4a", 0.1963, 0.3618, 0.809], ["Cu", "4a", 0.3633, 0.1585, 0.1513], ["P", "4a", 0.0269, 0.1583, 0.4815], ["P", "4a", 0.1836, 0.3139, 0.3245], ["P", "4a", 0.2489, 0.0703, 0.7351], ["P", "4a", 0.4795, 0.0744, 0.5953], ["O", "4a", -0.0036, 0.3527, 0.9519], ["O", "4a", 0.0782, 0.2233, 0.3318], ["O", "4a", 0.0989, 0.4169, 0.2489], ["O", "4a", 0.1455, 0.0876, 0.5654], ["O", "4a", 0.2184, 0.1365, 0.8788], ["O", "4a", 0.2534, 0.2791, 0.1864], ["O", "4a", 0.2528, 0.3433, 0.4964], ["O", "4a", 0.2631, 0.0512, 0.2531], ["O", "4a", 0.37, 0.1233, 0.6816], ["O", "4a", 0.4329, 0.4189, 0.8914], ["O", "4a", 0.4624, 0.046, 0.0659], ["O", "4a", 0.4957, 0.2643, 0.1144]], "relaxed_in": "r²SCAN+U (U = 3 eV on Cu)", "starting_structure": "a calculated one from the Materials Project"}, "values": {"sites": {"K1": {"Vzz_1e21_V_per_m2": 2.43, "asymmetry": 0.37, "isotope": "39K", "quadrupole_coupling_size_MHz": 3.54, "highest_NQR_line_MHz": 1.81}, "K2": {"Vzz_1e21_V_per_m2": -2.51, "asymmetry": 0.57, "isotope": "39K", "quadrupole_coupling_size_MHz": 3.66, "highest_NQR_line_MHz": 1.92}, "Cu": {"Vzz_1e21_V_per_m2": -20.7, "asymmetry": 0.18, "Vzz_axis": "at 85° to its shortest bond (to O)", "isotope": "63Cu", "quadrupole_coupling_size_MHz": 110, "highest_NQR_line_MHz": 55.4}, "P1": {"Vzz_1e21_V_per_m2": -7.94, "asymmetry": 0.55}, "P2": {"Vzz_1e21_V_per_m2": -7.6, "asymmetry": 0.63}, "P3": {"Vzz_1e21_V_per_m2": -8.29, "asymmetry": 0.41}, "P4": {"Vzz_1e21_V_per_m2": -8.0, "asymmetry": 0.4}, "O1": {"Vzz_1e21_V_per_m2": 7.97, "asymmetry": 0.11, "isotope": "17O", "quadrupole_coupling_size_MHz": 4.93, "highest_NQR_line_MHz": 1.48}, "O2": {"Vzz_1e21_V_per_m2": 13.6, "asymmetry": 0.39, "isotope": "17O", "quadrupole_coupling_size_MHz": 8.42, "highest_NQR_line_MHz": 2.46}, "O3": {"Vzz_1e21_V_per_m2": 13.2, "asymmetry": 0.46, "isotope": "17O", "quadrupole_coupling_size_MHz": 8.17, "highest_NQR_line_MHz": 2.36}, "O4": {"Vzz_1e21_V_per_m2": 14.3, "asymmetry": 0.13, "isotope": "17O", "quadrupole_coupling_size_MHz": 8.85, "highest_NQR_line_MHz": 2.65}, "O5": {"Vzz_1e21_V_per_m2": 7.94, "asymmetry": 0.08, "isotope": "17O", "quadrupole_coupling_size_MHz": 4.92, "highest_NQR_line_MHz": 1.47}, "O6": {"Vzz_1e21_V_per_m2": 9.64, "asymmetry": 0.32, "isotope": "17O", "quadrupole_coupling_size_MHz": 5.97, "highest_NQR_line_MHz": 1.75}, "O7": {"Vzz_1e21_V_per_m2": 7.42, "asymmetry": 0.22, "isotope": "17O", "quadrupole_coupling_size_MHz": 4.59, "highest_NQR_line_MHz": 1.36}, "O8": {"Vzz_1e21_V_per_m2": 9.57, "asymmetry": 0.33, "isotope": "17O", "quadrupole_coupling_size_MHz": 5.92, "highest_NQR_line_MHz": 1.74}, "O9": {"Vzz_1e21_V_per_m2": 13.5, "asymmetry": 0.36, "isotope": "17O", "quadrupole_coupling_size_MHz": 8.36, "highest_NQR_line_MHz": 2.45}, "O10": {"Vzz_1e21_V_per_m2": 7.66, "asymmetry": 0.08, "isotope": "17O", "quadrupole_coupling_size_MHz": 4.74, "highest_NQR_line_MHz": 1.42}, "O11": {"Vzz_1e21_V_per_m2": 9.52, "asymmetry": 0.29, "isotope": "17O", "quadrupole_coupling_size_MHz": 5.89, "highest_NQR_line_MHz": 1.74}, "O12": {"Vzz_1e21_V_per_m2": 9.63, "asymmetry": 0.32, "isotope": "17O", "quadrupole_coupling_size_MHz": 5.96, "highest_NQR_line_MHz": 1.75}}}, "ground_state": {"method": "r²SCAN+U", "program": "dft", "energy_above_hull_meV_per_atom": 0, "magnetic_order": "ferromagnetic", "kind_of_order_is_decided_in_this_method": false}, "notes_on_the_results": {"notes": ["By Löwdin's projections, Cu's d orbitals hold 9.19 electrons, and dxy + dx²−y² − (dxz + dyz)/2 − dz² is −0.74, with z along the axis of Vzz. These counts move charge from anions to cations, so they compare only between sites with like neighbours, and to about 0.03 electron. A positive imbalance makes Vzz more positive, but uneven p orbitals, which aren't counted, often outweigh it.", "The remaining notes are on the crystal's structure and ground state.", "The magnetic order is undecided, since the lowest states are too close to rank with confidence.", "The gap depends on the order: in r²SCAN+U and on the same k-points, another state, with opposed spins and no net moment, has a gap that is 0.06 eV wider.", "The electrons with a U may settle in several states, and this is the lowest that a search found in this cell."]}, "run_times": {"this_property": ["r²SCAN+U single point with electric field gradients (38 atoms, 75 k-points, spin-polarised): 1.7 min on 16 vCPUs (AMD EPYC).", "r²SCAN+U single point (38 atoms, 75 k-points, spin-polarised): 2.1 min on 16 vCPUs (AMD EPYC).", "Together these used 61 vCPU-minutes."]}}